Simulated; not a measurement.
{"formula": "Mg6CoMnO8", "space_group": "P4/mmm", "property": "relaxed structure and formation energy", "method": {"name": "r²SCAN+U (U = 2.3 eV on Co and 1.7 eV on Mn)", "program": "dft", "known_error": "On oxides and halides with a U in our tests, it missed measured formation enthalpies by 0.03 eV per atom and volumes by 1% on average. Its competing phases and elements may have used any of our builds. Put on one zero, their energies agreed within 0.13 meV per atom in nine of ten, but about one magnetic run in fifty ended in another state."}, "notes": ["A learned potential took the relaxation's first steps, and DFT finished it. No distortion of lower symmetry was looked for, except any that an order of spins or orbitals brings, so the crystal may be unstable against one.", "The hull is built from a list of measured and predicted phases of these elements, in the same method. Most of those were relaxed by a learned potential and then loosely by DFT, which in a few left the potential's cell as it was.", "The energies of the metals with a U, and of O₂, F₂ and Cl₂, each have a shift that is fitted to measured formation enthalpies.", "A label such as Mg1 counts that element's sites, in the structure's order.", "The formation energy is relative to hcp Mg, Co's fitted energy, Mn's fitted energy and O₂'s fitted energy.", "In our tests on oxides, the gap in r²SCAN with a U missed measured ones by 0.5 eV on average, and was about as often too wide as too narrow.", "r²SCAN+U can choose the wrong magnetic order, or give one to a crystal that really has none."], "caution": "Some of these results are doubtful; see the notes after them.", "values": {"formation_energy_eV_per_atom": -2.673, "energy_above_hull_meV_per_atom": 16, "band_gap_eV": 2.37, "density_g_per_cm3": 4.2, "volume_Å3_per_atom": 9.59, "magnetic_order": "antiferromagnetic", "kind_of_order_is_decided_in_this_method": true, "net_moment_μB_per_formula_unit": 0.0, "dimensions_of_bonding": 3, "is_polar": false, "nearest_neighbours_Å": {"Co–O": 2.08, "Mg–O": 2.1, "Mn–O": 2.12}, "neighbours": {"Mg1, Mg2 and Mg3": "6 O at 2.10 to 2.15 Å [MgO₆ octahedron]", "Co": "6 O (2 at 2.08 and 4 at 2.12 Å) [CoO₆ octahedron]", "Mn": "6 O (4 at 2.12 and 2 at 2.17 Å) [MnO₆ octahedron]", "O1": "4 Mg (2 at 2.12 and 2 at 2.15 Å) and 2 Mn at 2.12 Å", "O2": "4 Mg (2 at 2.10 and 2 at 2.12 Å) and 2 Co at 2.12 Å", "O3": "6 Mg (2 at 2.12 and 4 at 2.13 Å)", "O4": "1 Co at 2.08 Å, 4 Mg at 2.12 Å and 1 Mn at 2.17 Å"}, "shortest_distances_of_other_pairs_Å": {"Mg–Mg": 2.99, "Mg–Co": 2.99, "Mg–Mn": 3.01}, "lowest_mixture_of_other_formulas": [{"formula": "MgO", "space_group": "Fm-3m", "share_of_atoms": 0.5, "formation_energy_eV_per_atom": -3.047, "structure_is_from": "the Materials Project"}, {"formula": "Mg3CoO4", "space_group": "Pm-3m", "share_of_atoms": 0.333, "formation_energy_eV_per_atom": -2.597, "structure_is_from": "the Materials Project"}, {"formula": "Mn3O4", "space_group": "I4_1/amd", "share_of_atoms": 0.146, "formation_energy_eV_per_atom": -2.061}, {"formula": "Co", "share_of_atoms": 0.021}], "energy_above_that_mixture_meV_per_atom": 16}, "structure": {"cell": {"a": 4.25, "c": 8.493}, "sites": [["Mg", "1a", 0, 0, 0], ["Mg", "1b", 0, 0, 0.5], ["Mg", "4i", 0, 0.5, 0.2472], ["Co", "1c", 0.5, 0.5, 0], ["Mn", "1d", 0.5, 0.5, 0.5], ["O", "2e", 0, 0.5, 0.5], ["O", "2f", 0, 0.5, 0], ["O", "2g", 0, 0, 0.2499], ["O", "2h", 0.5, 0.5, 0.2449]], "relaxed_in": "r²SCAN+U (U = 2.3 eV on Co and 1.7 eV on Mn)", "before_relaxation": {"source": "a calculated one from the Materials Project", "space_group": "P4/mmm", "cell": {"a": 4.284, "c": 8.659}, "sites": [["Mg", "1a", 0, 0, 0], ["Mg", "1b", 0, 0, 0.5], ["Mg", "4i", 0, 0.5, 0.2472], ["Co", "1c", 0.5, 0.5, 0], ["Mn", "1d", 0.5, 0.5, 0.5], ["O", "2e", 0, 0.5, 0.5], ["O", "2f", 0, 0.5, 0], ["O", "2g", 0, 0, 0.2486], ["O", "2h", 0.5, 0.5, 0.2468]]}}, "notes_on_the_results": {"notes": ["Through its 6 O, Mg1 shares edges with 8 Mg and 4 Co, and corners with 6 Mg (Mg–O–Mg 180°). Through its 6 O, Mg2 shares edges with 8 Mg and 4 Mn, and corners with 6 Mg (Mg–O–Mg 180°). Through its 6 O, Mg3 shares edges with 8 Mg, 2 Co and 2 Mn, and corners with 6 Mg (Mg–O–Mg 179 to 180°). Through its 6 O, Co shares edges with 12 Mg, and corners with 4 Co (Co–O–Co 180°) and 2 Mn. Through its 6 O, Mn shares edges with 12 Mg, and corners with 2 Co and 4 Mn (Mn–O–Mn 180°).", "The lowest calculated mixture of competing phases rests on the fitted energy of Co, with which that metal's compounds are usually off by 0.1 eV for each of its atoms, and seldom by over 0.3. Alloys and other metal-rich compounds of Co are left out in r²SCAN+U, and one of them might lower the mixture.", "Occupations of the d shells' natural orbitals, out of 1 for each spin, with U = 2.3 eV on Co and 1.7 eV on Mn: Co, majority 1.00 × 3, 0.99 × 2 and minority 0.99 × 2, 0.16, 0.13, 0.05; Mn, majority 1.00 × 3, 0.99 × 2 and minority 0.12, 0.11, 0.04 × 3.", "The electrons with a U may settle in several states, and this is the lowest that a search found in this cell. The orbitals with a U have less symmetry than the starting structure, and the atoms were free to follow.", "Whether the band gap is direct is left open, since the calculated cell, of 32 atoms, is nearly 16 copies of a smaller one, whose bands it folds together."]}, "run_times": {"relaxation_and_ground_state": ["The learned potential PET-OMat, first guess at the structure, which DFT may not use (16 atoms): 9 s on 4 vCPUs (AMD EPYC).", "r²SCAN+U single point (16 atoms, 64 k-points, spin-polarised): 20 s on 4 vCPUs (AMD EPYC).", "r²SCAN+U search for the lowest filling of the orbitals, 3 runs (spin-polarised, light settings): from 35 s (32 atoms, 8 k-points) to 5.1 min (16 atoms, 16 k-points) on 4 vCPUs (AMD EPYC), summing to 6.9 min.", "r²SCAN+U single point, 6 runs (spin-polarised): from 17 s to 45 s (both of those: 32 atoms, 18 k-points, light settings) on 4 vCPUs (AMD EPYC), summing to 2.8 min.", "r²SCAN+U single point, 9 runs (spin-polarised): from 8 s (32 atoms, 32 k-points, light settings) to 36 s (64 atoms, 16 k-points, light settings) on 16 vCPUs, summing to 2.5 min.", "r²SCAN+U relaxation, 6 runs (spin-polarised): from 17 s (16 atoms, 128 k-points, 5 steps) to 56 s (16 atoms, 300 k-points, 6 steps) on 16 vCPUs (AMD EPYC), summing to 2.7 min.", "r²SCAN+U single point with band energies, 2 runs (32 atoms, 108 k-points, spin-polarised): 18 s (bands at 32 k-points) and 57 s (bands at 96 k-points) on 16 vCPUs (AMD EPYC).", "Together these used 2.4 vCPU-hours."]}}